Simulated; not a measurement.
{"material": "amorphous Zr₈₄Ti₁₁Hf₅ oxide", "family": "amorphous high-κ oxides", "design": {"base": "Zr", "second": "Hf", "second_percent": 5, "third": "Ti", "third_percent": 11, "fourth": null, "fourth_percent": 0, "nitrogen": 0}, "nominal_atomic_percent": {"Hf": 1.67, "O": 66.67, "Ti": 3.67, "Zr": 28.0}, "method": "One cell of this glass, which learned potentials quenched from the melt and DFT then relaxed. One cell's values scatter about the glass's. Springs kept the hot anions from pairing. So fast a quench leaves more disorder than a real glass has, and the composition may really crystallise or unmix. VASP then calculated the cells in r²SCAN+rVV10 at one k-point, without spin. A cell counts as relaxed if no force is over 0.15 eV/Å. A learned potential proposes how the ions follow a strain or a field, and directions in which it slides are pinned. That can leave one cell's modulus a fifth too high. The moduli are Voigt's averages, an upper bound. Neighbours are counted within 1.32 times the cation's usual distance to its three nearest anions, and their means are over the cations. The mean bond length averages each kind of bond's median. The formation energy is from the elements' crystals and molecules, whose runs had their own cutoff and k-meshes, with no correction. The electrons' responses are plain r²SCAN's. The spectrum is of independent electrons on a finer mesh, with the empty bands raised by HSE06's shift. Tauc's line is fitted where α is 30,000 to 200,000 per cm, and no gap is given where it ends well below the cells' lowest transitions. The index is at 633 nm, from ε∞ in a finite field, with that spectrum's dispersion.", "check_against_measurements": {"summary": "Against measurements on dense films and bulk glasses of oxides and oxynitrides, this method's mean error, and its root-mean-square error in a change, were: density 1% low and 5% (45 cases); Young's modulus 18% low and 21% (29 cases); index 1% high and 3% (34 cases); dielectric constant κ 3% low and 37% (76 cases); Tauc gap 13% low and 23% (31 cases, and 1 with no value). Over amorphous materials of all sorts, they were 1% high and 2% for 50 bond lengths, and 1% high and 13% for 53 coordination numbers. No formation energy or thermal conductivity was compared.", "properties": {"density": {"bar": "met", "least_change_taken_as_resolved": "12%"}, "Young's modulus": {"bar": "missed, with an error in a change of 21% (23% among films), against a bar of 11% and 64% for predicting no change", "least_change_taken_as_resolved": "26%"}, "refractive index": {"bar": "missed, with an error in a change of 4.1% among films, against a bar of 3.5% and 19% for predicting no change", "least_change_taken_as_resolved": "7%"}, "dielectric constant κ": {"bar": "missed, with an error in a change of 37% (45% among films), against a bar of 15% and 90% for predicting no change", "least_change_taken_as_resolved": "57%"}, "Tauc gap": {"bar": "missed, with an error in a change of 23%, against a bar of 9% and 39% for predicting no change", "least_change_taken_as_resolved": "26%"}, "mean bond length": {"bar": "missed, with an error in a change of 2.7% among films, against a bar of 2% and 22% for predicting no change", "least_change_taken_as_resolved": "4%"}, "mean coordination number": {"bar": "missed, with an error in a change of 13% (15% among films), against a bar of 10% and 69% for predicting no change", "least_change_taken_as_resolved": "17%"}}}, "known_limit": "In the comparison with measurements, five of nine films with much La or Zr had a calculated κ of 1.6 to 1.8 times the measured one, though two of LaLuO₃ had a third too little. So a rise in κ that comes from adding either may not be real.", "atoms_in_the_cell": {"Hf": 2, "O": 68, "Ti": 4, "Zr": 28}, "density_g_per_cm3": 5.67, "youngs_modulus_gpa": 145.747, "mean_coordination": 6.529, "mean_bond_length_angstrom": 2.117, "formation_energy_ev_per_atom": -3.622, "static_dielectric_constant": 24.941, "refractive_index": 2.234, "tauc_gap_ev": 4.576, "bulk_modulus_gpa": 130.107, "shear_modulus_gpa": 55.489, "electronic_dielectric_constant": 4.804, "hse06_gap_between_levels_at_gamma_ev": 4.655, "failures": [], "structure_from_the_learned_potential": {"cubic_cell_side_angstrom": 10.727, "positions_angstrom": {"Hf": [[6.588, 4.598, 5.255], [0.439, 9.536, 10.266]], "O": [[4.874, 8.785, 3.692], [3.725, 7.615, 1.854], [4.784, 5.476, 10.711], [10.421, 2.544, 1.48], [1.405, 7.826, 9.443], [9.61, 8.578, 9.123], [2.116, 7.945, 3.856], [5.055, 4.84, 4.029], [4.573, 7.047, 5.583], [2.182, 4.608, 6.81], [7.552, 4.774, 3.178], [8.269, 1.509, 2.254], [8.084, 4.912, 6.908], [6.603, 1.91, 6.749], [10.063, 0.509, 9.379], [8.073, 2.665, 8.707], [7.234, 5.289, 9.696], [8.008, 3.135, 4.995], [8.305, 3.784, 0.887], [4.973, 3.448, 8.954], [10.331, 6.035, 7.723], [10.286, 2.142, 4.374], [10.393, 3.32, 9.804], [3.457, 1.543, 2.671], [2.594, 5.337, 3.608], [8.578, 8.33, 6.489], [2.436, 2.848, 9.061], [4.306, 1.257, 7.463], [1.411, 0.739, 0.389], [6.65, 10.363, 1.592], [4.805, 9.414, 7.081], [0.472, 10.102, 6.408], [5.117, 0.02, 9.531], [9.154, 0.845, 6.414], [6.336, 7.346, 7.785], [0.08, 5.358, 5.201], [10.412, 4.768, 2.63], [2.014, 5.208, 10.118], [9.85, 5.921, 10.269], [1.2, 0.036, 3.433], [10.187, 3.158, 7.256], [8.257, 6.481, 1.378], [3.989, 1.73, 0.14], [7.367, 10.396, 8.361], [6.688, 10.153, 5.284], [3.307, 10.462, 5.106], [5.151, 3.509, 1.66], [6.791, 1.742, 10.714], [2.048, 9.113, 0.738], [7.066, 8.229, 10.563], [2.026, 7.875, 6.74], [4.399, 8.512, 10.279], [1.717, 1.951, 6.736], [9.4, 10.156, 4.075], [9.583, 7.123, 3.983], [4.216, 2.649, 5.27], [4.243, 10.22, 1.57], [1.2, 6.475, 1.435], [7.366, 8.525, 3.051], [1.792, 2.94, 3.997], [3.661, 6.433, 8.63], [5.934, 6.579, 2.32], [5.918, 1.232, 3.659], [7.24, 6.518, 5.056], [1.972, 10.498, 8.751], [5.257, 4.607, 6.809], [2.207, 3.575, 1.434], [9.878, 8.756, 0.893]], "Ti": [[7.955, 6.813, 3.14], [10.633, 0.327, 4.853], [8.9, 7.609, 10.687], [8.417, 2.433, 6.708]], "Zr": [[5.944, 9.004, 8.968], [0.389, 4.652, 0.696], [6.081, 1.639, 8.762], [8.99, 3.267, 3.021], [0.803, 6.401, 3.41], [9.153, 9.852, 7.609], [9.082, 4.678, 8.794], [2.517, 9.744, 6.853], [3.566, 3.726, 10.627], [6.06, 8.248, 5.856], [6.605, 5.018, 1.073], [3.659, 3.467, 3.439], [5.654, 8.548, 1.562], [1.396, 1.713, 2.233], [3.639, 3.157, 7.229], [2.986, 9.595, 3.153], [1.736, 6.372, 7.943], [4.124, 6.691, 3.706], [7.538, 10.572, 3.411], [8.802, 2.015, 0.105], [0.794, 1.875, 8.57], [2.802, 7.129, 0.078], [9.237, 6.472, 6.034], [5.501, 5.615, 8.567], [5.115, 0.743, 5.596], [3.289, 10.571, 10.467], [0.825, 3.52, 5.634], [5.417, 1.325, 1.627]]}}, "structure_relaxed_by_dft": {"cubic_cell_side_angstrom": 10.706, "positions_angstrom": {"Hf": [[6.58, 4.548, 5.236], [0.429, 9.514, 10.277]], "O": [[4.868, 8.775, 3.705], [3.721, 7.617, 1.863], [4.78, 5.479, 10.683], [10.408, 2.551, 1.452], [1.401, 7.82, 9.439], [9.582, 8.575, 9.12], [2.11, 7.926, 3.857], [5.047, 4.827, 4.018], [4.544, 7.026, 5.581], [2.174, 4.594, 6.804], [7.524, 4.753, 3.173], [8.304, 1.467, 2.222], [8.046, 4.886, 6.902], [6.577, 1.979, 6.704], [10.029, 0.512, 9.388], [8.06, 2.65, 8.695], [7.234, 5.303, 9.678], [8.071, 3.139, 4.971], [8.282, 3.77, 0.884], [4.976, 3.45, 8.931], [10.299, 6.015, 7.713], [10.3, 2.089, 4.295], [10.387, 3.314, 9.773], [3.441, 1.518, 2.677], [2.584, 5.323, 3.593], [8.574, 8.321, 6.472], [2.436, 2.84, 9.037], [4.299, 1.246, 7.433], [1.395, 0.723, 0.409], [6.646, 10.339, 1.6], [4.762, 9.358, 7.088], [0.461, 10.106, 6.43], [5.097, 0.028, 9.519], [9.12, 0.847, 6.375], [6.342, 7.34, 7.756], [0.107, 5.365, 5.207], [10.388, 4.755, 2.627], [2.019, 5.194, 10.082], [9.838, 5.91, 10.26], [1.202, 0.01, 3.429], [10.171, 3.151, 7.235], [8.231, 6.466, 1.383], [3.968, 1.73, 0.144], [7.326, 10.393, 8.317], [6.661, 10.153, 5.279], [3.302, 10.453, 5.1], [5.132, 3.505, 1.645], [6.773, 1.734, 10.694], [2.035, 9.09, 0.767], [7.036, 8.206, 10.541], [1.995, 7.873, 6.736], [4.381, 8.499, 10.265], [1.715, 1.945, 6.714], [9.388, 10.093, 4.077], [9.553, 7.099, 3.981], [4.209, 2.663, 5.246], [4.247, 10.2, 1.562], [1.209, 6.45, 1.434], [7.354, 8.51, 3.076], [1.798, 2.943, 3.991], [3.665, 6.433, 8.595], [5.919, 6.57, 2.329], [5.935, 1.282, 3.642], [7.217, 6.485, 5.055], [1.965, 10.485, 8.75], [5.238, 4.611, 6.781], [2.206, 3.564, 1.434], [9.854, 8.711, 0.912]], "Ti": [[7.922, 6.798, 3.151], [10.619, 0.305, 4.843], [8.871, 7.574, 10.664], [8.404, 2.438, 6.7]], "Zr": [[5.902, 8.987, 8.941], [0.404, 4.636, 0.691], [6.08, 1.625, 8.736], [8.977, 3.259, 2.989], [0.801, 6.398, 3.411], [9.136, 9.845, 7.591], [9.062, 4.665, 8.783], [2.532, 9.736, 6.858], [3.567, 3.723, 10.599], [6.03, 8.231, 5.827], [6.596, 5.017, 1.066], [3.658, 3.471, 3.402], [5.647, 8.532, 1.552], [1.363, 1.716, 2.273], [3.643, 3.164, 7.206], [2.98, 9.578, 3.138], [1.736, 6.357, 7.935], [4.117, 6.675, 3.702], [7.542, 10.559, 3.411], [8.795, 1.984, 0.094], [0.8, 1.869, 8.558], [2.798, 7.118, 0.091], [9.212, 6.46, 6.029], [5.503, 5.611, 8.533], [5.093, 0.775, 5.55], [3.268, 10.555, 10.461], [0.823, 3.514, 5.623], [5.404, 1.323, 1.618]]}}, "run_times": ["melt and quench on the learned potential PET-MAD-S 1.6 (with VASP's single points, to correct its pressure), 6 runs (99 to 102 atoms): 6,839 to 10,862 s each on 4 vCPUs (AMD EPYC).", "r²SCAN+rVV10 relaxation in VASP, 6 runs (99 to 102 atoms): 429 to 1,232 s each on 16 vCPUs (AMD EPYC).", "r²SCAN response to a field in VASP, 4 runs (99 to 102 atoms): 1,987 to 3,108 s each on 16 vCPUs (AMD EPYC, Intel Xeon).", "r²SCAN+rVV10 force constants in VASP, 4 runs (99 to 102 atoms): 412 to 1,106 s each on 16 vCPUs (AMD EPYC).", "r²SCAN+rVV10 elastic constants in VASP, 6 runs (99 to 102 atoms): 985 to 1,705 s each on 16 vCPUs (AMD EPYC).", "HSE06 levels in VASP, 4 runs (99 to 102 atoms): 305 to 394 s each on 16 vCPUs (AMD EPYC).", "r²SCAN optical spectrum in VASP, 4 runs (99 to 102 atoms): 831 to 2,528 s each on 16 vCPUs (AMD EPYC, Intel Xeon)."]}